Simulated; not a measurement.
{"formula": "Y2ZnIn3", "space_group": "P6_3/mmc", "property": "Bader charges", "method": {"name": "r²SCAN, with Bader's analysis of the density", "program": "our DFT code", "known_error": "In our tests on over 100 crystals, our DFT code's and VASP's mean charges of an element differed by 0.01 e in the median, and by about 0.3 e at most, in perchlorates, where our DFT code's match a calculation with all the electrons."}, "notes": ["Sites are numbered by element in the order of the structure's list, and are given only where an element's atoms differ by 0.05 e or more.", "A Bader charge is not an oxidation state: in a salt it's usually smaller, and in an alloy it also counts how the atoms share the space.", "Our own script averages the atoms' charges, and gives any maximum of the density on a bond between two like atoms of a non-metal or metalloid to those atoms.", "Electrons between the atoms, as in an electride, count as an atom's unless the density has a maximum there."], "structure": {"cell": {"a": 4.74, "c": 14.806}, "sites": [["Y", "4e", 0, 0, 0.1301], ["Zn", "2c", "1/3", "2/3", 0.25], ["In", "2d", "1/3", "2/3", 0.75], ["In", "4f", "1/3", "2/3", 0.0218]], "relaxed_in": "r²SCAN", "starting_structure": "a calculated one, made by putting other elements into a structure from the Materials Project or the Crystallography Open Database and relaxing it with the learned potential PET-OMat"}, "values": {"mean_charges_e": {"Y": 1.49, "Zn": -0.51, "In": -0.83}, "charges_of_unlike_sites_e": {"In1": -0.96, "In2": -0.76}, "mean_basin_volumes_Å3": {"Y": 18.0, "Zn": 20.7, "In": 29.1}}, "ground_state": {"method": "r²SCAN", "program": "our DFT code", "energy_above_hull_meV_per_atom": 50, "magnetic_order": "none"}, "run_times": {"this_property": ["Our DFT code, r²SCAN single point with Bader charges (12 atoms, 484 k-points): 38 s on 4 vCPUs (AMD EPYC)."]}}